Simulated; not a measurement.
{"formula": "MgSn2Te4", "space_group": "C2/m", "property": "Mössbauer parameters", "of": {"nucleus": "119Sn"}, "method": {"name": "r²SCAN+rVV10", "program": "dft", "known_error": "In our tests its isomer shifts missed 27 measured ones by 0.12 mm/s on average, and its splittings were typically a quarter off, and too large for tin(II)."}, "notes": ["The parameters are for atoms at rest. Velocities are for the γ ray of 23.87 keV. The splitting has the sign of eQVzz, for the excited level's tabulated quadrupole moment Q of −132 mb (Stone, IAEA, INDC(NDS)-0833, 2021).", "The isomer shift is against CaSnO₃ or SnO₂, from the density at the nucleus by a straight line that is fitted to the measured shifts of 27 sites. How well it ranks similar crystals hasn't been tested.", "Spin–orbit coupling is left out, which can move the gradients at and beside Sn and Te. In our tests it moved some heavy elements' by next to nothing, and Bi's in Bi₂Se₃ by over half."], "caution": "The crystal's structure or ground state is in some doubt; see the notes after the results.", "values": {"sites": {"Sn": {"isomer_shift_mm_per_s": 3.19, "quadrupole_splitting_mm_per_s": 1.16, "Vzz_1e21_V_per_m2": -14.0, "asymmetry": 0.0, "Vzz_axis": "towards a neighbouring Te"}}}, "structure": {"cell": {"a": 14.87, "b": 4.421, "c": 7.045, "beta": 110.71}, "sites": [["Mg", "2a", 0, 0, 0], ["Sn", "4i", 0.2813, 0, 0.3025], ["Te", "4i", 0.0857, 0, 0.4536], ["Te", "4i", 0.3677, 0, 0.998]], "relaxed_in": "r²SCAN+rVV10", "starting_structure": "a calculated one from the Alexandria database"}, "ground_state": {"method": "r²SCAN+rVV10", "program": "dft", "energy_above_hull_meV_per_atom": 49, "magnetic_order": "none"}, "notes_on_the_results": {"notes": ["By Löwdin's projections, Sn's valence shell holds 1.80 s and 2.05 p electrons, of which the p orbital along the axis of Vzz holds 0.77 electrons, and the two across it 0.64 each on average. These counts move charge from anions to cations, so they compare only between sites with like neighbours, and to about 0.03 electron. In our tests an imbalance of under 0.2 electron followed the gradient poorly. In a few test crystals an s electron was worth about +3.6 mm/s of shift, and a p electron −0.4.", "The remaining notes are on the crystal's structure and ground state.", "In r²SCAN+rVV10, a gap as narrow as this crystal's is often half the real one, or less."]}, "run_times": {"this_property": ["r²SCAN+rVV10 single point with electric field gradients (7 atoms, 200 k-points): 19 s on 4 vCPUs (AMD EPYC).", "r²SCAN+rVV10 single point (7 atoms, 200 k-points): 30 s on 4 vCPUs (AMD EPYC).", "Together these used 3.3 vCPU-minutes."]}}